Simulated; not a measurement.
{"formula": "BN", "space_group": "P6_3/mmc", "property": "a dopant's or impurity's charge states, levels and formation energy", "of": {"defect": "Fe on B's site"}, "series": ["Guests on B's site in BN (P6_3/mmc)", "Fe on B's site in different crystals"], "results": {"r²SCAN+rVV10": {"method": {"name": "r²SCAN+rVV10 supercell at one k-point, searched from several starting structures in PBEsol, corrected for its size, and set against HSE06's band edges, with the energies of the states that are stable or nearly so from a larger supercell of 200 atoms", "program": "VASP 6.6.1 for the supercells and the alignment of the band edges, and our DFT code for the host's permittivities, gap in HSE06 and competing phases, with our own scripts for the search, the relaxations and the size correction", "known_error": "As it's run here, against 45 measured levels of 3d metals on a site (19 in Si or Ge), this method was 0.21 eV off on average, or 17% of the gap (101% at worst), and mostly too high, where guessing mid-gap is 24% off. Any that it didn't find in the gap (8) count as at its edge. That missed our pass mark, since it often mistook the change from one guest to another. As it's run here, 30 levels of 3d metals were 0.19 eV from measured ones on average, or 22% of their mean depth, and mostly too high. Any that it didn't find in the gap (1) count as at its edge. The tests of the method as it's run here weren't blind: the calculation, and our rules for which values count, were refined after results on those cases had been seen, though nothing was fitted to them. With earlier builds and no larger supercell, a blind test passed our mark on 28 levels of Ti to Cu, nearly all in tetrahedral semiconductors, whose depths were 0.18 eV from measured ones on average (21% of the mean depth), though both in gaps of over 3.5 eV were 0.8 eV too high. Formation energies were checked only for 8 interstitial 3d metals in Si, and were 0.43 eV (16%) from measured ones on average, and mostly too low.", "formation_energies": "They are VASP's, all lowered by 0.09 eV, which is our DFT code's difference from it on single points at a charge of 0, each with its own elements. That is because VASP's PAW files here are lighter."}, "values": {"host_band_gap_in_HSE06_eV": 5.51, "stable_charges": [2, 1, 0, -1, -2], "transition_levels": [{"charges": "+2/+1", "above_valence_band_eV": 0.05, "below_conduction_band_eV": 5.46}, {"charges": "+1/0", "above_valence_band_eV": 1.27, "below_conduction_band_eV": 4.24}, {"charges": "0/-1", "above_valence_band_eV": 3.8, "below_conduction_band_eV": 1.72}, {"charges": "-1/-2", "above_valence_band_eV": 4.87, "below_conduction_band_eV": 0.64}], "formation_energy_with_fermi_level_at_valence_band_top_eV": {"+2": 2.82, "+1": 2.87, "0": 4.14, "-1": 7.94, "-2": 12.81}, "formation_energy_with_fermi_level_in_mid_gap_eV": 4.14, "growth_for_these_energies": {"favours_the_defect": "most", "chemical_potentials_from_elements_at_0_K_eV": {"Fe": 0.0, "B": -1.77}, "in_equilibrium_with": ["elemental Fe", "N₂ gas at 1000 K and 1 bar"]}, "unpaired_electrons": {"+2": null, "+1": null, "0": 5, "-1": 4, "-2": 3}, "capture_of_a_carrier": {"charge_before": -1, "captures": "hole", "zero_phonon_line_eV": 3.8, "relaxation_energy_eV": 0.46, "mean_phonon_energy_meV": 115, "huang_rhys_factor": null, "classical_barrier_to_nonradiative_capture_eV": 6.07, "emission_peak_if_radiative_eV": 3.34, "emission_width_at_300_K_eV": 0.55}}, "bader_charges": {"method": "Bader's partition of r²SCAN+rVV10's density in our DFT code, on VASP's structures and spins, in units of e. They are usually much smaller than formal charges.", "by_the_cell's_charge": {"+2": {"guest": 1.53, "atom_that_it_replaces": 2.31, "nearest_neighbours": [{"element": "N", "count": 3, "mean_charge": -1.69, "in_the_perfect_crystal": -2.31}]}, "+1": {"guest": 1.43, "atom_that_it_replaces": 2.31, "nearest_neighbours": [{"element": "N", "count": 3, "mean_charge": -1.82, "in_the_perfect_crystal": -2.31}]}, "0": {"guest": 1.5, "atom_that_it_replaces": 2.31, "nearest_neighbours": [{"element": "N", "count": 4, "mean_charge": -2.11, "in_the_perfect_crystal": -2.31}]}, "−1": {"guest": 1.22, "atom_that_it_replaces": 2.31, "nearest_neighbours": [{"element": "N", "count": 4, "mean_charge": -2.18, "in_the_perfect_crystal": -2.31}]}, "−2": {"guest": 1.0, "atom_that_it_replaces": 2.31, "nearest_neighbours": [{"element": "B", "count": 3, "mean_charge": 2.17, "in_the_perfect_crystal": 2.31}, {"element": "N", "count": 4, "mean_charge": -2.21, "in_the_perfect_crystal": -2.31}]}}}, "second_code": {"method": "Our DFT code repeated the stable states in r²SCAN+rVV10 as single points on VASP's structures and spins, with its own PAW files and its own energies of the elements. It then searched each for a lower electronic state, with the spin free and the atoms held. The structures, the band edges, any change in a larger supercell and any hydrogen-like estimate are taken from the first calculation, so those aren't checked.", "levels_above_valence_band": {"(+2/+1)": {"VASP_eV": 0.05, "dft_eV": 0.08, "difference_as_percent_of_the_gap": 0.5}, "(+1/0)": {"VASP_eV": 1.27, "dft_eV": 1.3, "difference_as_percent_of_the_gap": 0.6}, "(0/−1)": {"VASP_eV": 3.8, "dft_eV": 3.79, "difference_as_percent_of_the_gap": -0.1}, "(−1/−2)": {"VASP_eV": 4.87, "dft_eV": 4.83, "difference_as_percent_of_the_gap": -0.7}}, "formation_energy_from_the_elements_in_mid_gap": {"VASP_eV": 6.01, "dft_eV": 5.92, "difference_as_percent": -1.5}, "search_by_charge": {"+2": "It found no state more than 0.05 eV lower.", "+1": "It found no state more than 0.05 eV lower.", "0": "It found no state more than 0.05 eV lower.", "−1": "It found no state more than 0.05 eV lower.", "−2": "It found no state more than 0.05 eV lower."}}}, "HSE06": {"method": {"name": "HSE06 supercell at one k-point, with the atoms relaxed from where r²SCAN+rVV10 left them after a search in PBEsol, and also from where the other hybrid did, and corrected for its size, with r²SCAN+rVV10's changes of energy in a larger supercell of 200 atoms", "program": "Our DFT code, after the semilocal runs in VASP 6.6.1, with our own scripts for the search, the relaxations and the size correction", "known_error": "As it's run here, against 45 measured levels of 3d metals on a site (19 in Si or Ge), this method was 0.18 eV off on average, or 16% of the gap (101% at worst), where guessing mid-gap is 24% off. Any that it didn't find in the gap (7) count as at its edge. That missed our pass mark, since it often mistook the change from one guest to another. As it's run here, 30 levels of 3d metals were 0.18 eV from measured ones on average, or 21% of their mean depth. Any that it didn't find in the gap (5) count as at its edge. The tests of the method as it's run here weren't blind: the calculation, and our rules for which values count, were refined after results on those cases had been seen, though nothing was fitted to them."}, "values": {"host_band_gap_eV": 5.51, "stable_charges": [1, 0, -1, -2], "transition_levels": [{"charges": "+1/0", "above_valence_band_eV": 0.69, "below_conduction_band_eV": 4.83}, {"charges": "0/-1", "above_valence_band_eV": 3.68, "below_conduction_band_eV": 1.83}, {"charges": "-1/-2", "above_valence_band_eV": 5.24, "below_conduction_band_eV": 0.27}], "capture_of_a_carrier": {"charge_before": -1, "captures": "hole", "zero_phonon_line_eV": 3.68, "relaxation_energy_eV": 0.43, "mean_phonon_energy_meV": 124, "huang_rhys_factor": null, "classical_barrier_to_nonradiative_capture_eV": 6.1, "emission_peak_if_radiative_eV": 3.25, "emission_width_at_300_K_eV": 0.55}}}, "DD-RSH-CAM": {"method": {"name": "DD-RSH-CAM supercell at one k-point, with the atoms relaxed from where r²SCAN+rVV10 left them after a search in PBEsol, and also from where the other hybrid did, and corrected for its size, with r²SCAN+rVV10's changes of energy in a larger supercell of 200 atoms", "program": "Our DFT code, after the semilocal runs in VASP 6.6.1, with our own scripts for the search, the relaxations and the size correction", "known_error": "As it's run here, against 42 measured levels of 3d metals on a site (19 in Si or Ge), this method was 0.23 eV off on average, or 19% of the gap (89% at worst), where guessing mid-gap is 24% off. Any that it didn't find in the gap (7) count as at its edge. That missed our pass mark, since it often mistook the change from one guest to another. It gave no value for 3 more. As it's run here, 27 levels of 3d metals were 0.44 eV from measured ones on average, or 51% of their mean depth. We count that as a miss. Any that it didn't find in the gap (7) count as at its edge. It gave no value for 3 more, which may be the harder ones. The tests of the method as it's run here weren't blind: the calculation, and our rules for which values count, were refined after results on those cases had been seen, though nothing was fitted to them."}, "values": {"host_band_gap_eV": 6.73, "stable_charges": [1, 0, -1, -2], "transition_levels": [{"charges": "+1/0", "above_valence_band_eV": 0.96, "below_conduction_band_eV": 5.77}, {"charges": "0/-1", "above_valence_band_eV": 4.71, "below_conduction_band_eV": 2.02}, {"charges": "-1/-2", "above_valence_band_eV": 6.4, "below_conduction_band_eV": 0.33}], "capture_of_a_carrier": {"charge_before": -1, "captures": "hole", "zero_phonon_line_eV": 4.71, "relaxation_energy_eV": 0.54, "mean_phonon_energy_meV": 123, "huang_rhys_factor": 4.4, "classical_barrier_to_nonradiative_capture_eV": 7.96, "emission_peak_if_radiative_eV": 4.16, "emission_width_at_300_K_eV": 0.61}}}}, "agreement": "The functionals r²SCAN+rVV10, HSE06 and DD-RSH-CAM agree that this defect can turn positive (a donor level) or negative (an acceptor level), but not on its charges: in r²SCAN+rVV10 it is stable at a charge of +2, +1, 0, −1 and −2; in HSE06 and DD-RSH-CAM at +1, 0, −1 and −2. A level counts here however deep it is, and needn't dope the crystal. Of the levels that can be compared, (+1/0) differs most: r²SCAN+rVV10, HSE06 and DD-RSH-CAM put it 23%, 13% and 14% of the way up their gaps, and differ by 10% of the gap. These results aren't independent: the hybrids start from r²SCAN+rVV10's structures and spins, or from each other's, and try no other charge, and r²SCAN+rVV10 takes HSE06's band edges. At a charge of −2 the two hybrids ended in different structures. Each tried the other's only where its notes say so, and no value of r²SCAN+rVV10's comes from either. At a charge of +1 their spins differ, with a net moment of 2 μB in r²SCAN+rVV10, 2 μB in HSE06 and 4 μB in DD-RSH-CAM.", "formation_energy_from_the_elements_in_mid_gap": {"about": "The guest comes from its element at 0 K, and any atom that it replaces returns to its own, so no compound limits their chemical potentials. The Fermi level is in the middle of HSE06's gap, and each method has its own lowest charge there. The elements have r²SCAN's structures and magnetic orders in each method, but for weak moments and moves worth under 0.05 eV, and any change that r²SCAN found in a larger supercell is added in each. Unless it's noted otherwise, the r²SCAN and rev-vdW-DF2 values are VASP's, shifted by our DFT code's difference from it on single points in r²SCAN. The HSE06 value comes from the same code and supercells as its levels, with no dispersion forces. The rev-vdW-DF2 value comes from single points in VASP on r²SCAN's structures and spins, at each charge within 0.5 eV of the lowest in r²SCAN. HSE06's and rev-vdW-DF2's formation energies haven't been checked against measurements. HSE06's value rests on elemental Fe, and a hybrid is poorly suited to a magnetic metal.", "r²SCAN+rVV10": {"program": "VASP, shifted towards our DFT code", "charge": 0, "energy_eV": 5.92}, "HSE06": {"program": "our DFT code", "charge": 0, "energy_eV": 5.54, "by_charge_with_fermi_level_at_valence_band_top_eV": {"+1": 4.85, "0": 5.54, "−1": 9.22, "−2": 14.46}}, "rev-vdW-DF2": {"program": "VASP, shifted towards our DFT code", "charge": 0, "energy_eV": 6.33}, "agreement": {"on_the_sign": "they agree", "spread_eV": 0.79, "spread_as_percent_of_the_mean_size": 13}}, "explaining_quantities": {"about": "These are for the first supercell, and the charges that came out stable, except those whose energy is only an estimate. Each functional relaxes from the last one's structure, and stops once it's predicted to gain under 8 meV more (16 in r²SCAN, after its first step), so distances may be a few hundredths of an Å off its own minimum, or still the last one's. One k-point can split bonds that should be equal, by as much as 6% for a soft centre in a narrow gap, and so a splitting of that size doesn't show a real distortion. A guest's move off its site may be false too. Orbitals are Kohn–Sham ones at the supercell's one k-point, which misses the band edges, and count from that functional's own valence-band top with no correction for the cell's charge, so they aren't transition levels. The nearest atoms needn't all be bonded.", "host_band_edges_on_r²SCAN+rVV10's_structure_with_the_mean_potentials_aligned": {"r²SCAN+rVV10": {"valence_band_top_eV": 0.0, "conduction_band_bottom_eV": 4.76}, "HSE06": {"valence_band_top_eV": -0.55, "conduction_band_bottom_eV": 4.96}}, "host_static_permittivity_in_r²SCAN_principal_values": [3.2, 6.3, 6.3], "r²SCAN+rVV10": {"moments_and_shares": "within VASP's atomic spheres", "nearest_atoms_of_the_replaced_atom_Å": {"N": [1.44, 1.44, 1.44]}, "by_charge": {"+2": {"is_settled": false, "nearest_atoms_Å": {"N": [1.73, 1.74, 1.74, 2.14]}, "guest_off_its_site_Å": 0.94, "largest_move_of_a_host_atom_Å": 0.21, "the_cell's_moment_μB": 3, "moment_on_the_guest_μB": 2.09, "highest_filled_orbital": {"eV": -0.15, "percent_on_the_guest": 2}, "lowest_empty_orbital": {"eV": 0.31, "percent_on_the_guest": 69}}, "+1": {"is_settled": false, "nearest_atoms_Å": {"N": [1.75, 1.77, 1.78, 2.14]}, "guest_off_its_site_Å": 1.01, "largest_move_of_a_host_atom_Å": 0.23, "the_cell's_moment_μB": 2, "moment_on_the_guest_μB": 1.67, "highest_filled_orbital": {"eV": 0.53, "percent_on_the_guest": 71}, "lowest_empty_orbital": {"eV": 1.26, "percent_on_the_guest": 77}}, "0": {"nearest_atoms_Å": {"N": [1.83, 1.84, 1.84, 2.18]}, "guest_off_its_site_Å": 1.08, "largest_move_of_a_host_atom_Å": 0.26, "the_cell's_moment_μB": 5, "moment_on_the_guest_μB": 3.78, "highest_filled_orbital": {"eV": 1.17, "percent_on_the_guest": 39}, "lowest_empty_orbital": {"eV": 2.72, "percent_on_the_guest": 87}}, "-1": {"nearest_atoms_Å": {"N": [1.87, 1.89, 1.89, 2.15]}, "guest_off_its_site_Å": 1.27, "largest_move_of_a_host_atom_Å": 0.32, "the_cell's_moment_μB": 4, "moment_on_the_guest_μB": 3.27, "highest_filled_orbital": {"eV": 2.99, "percent_on_the_guest": 84}, "lowest_empty_orbital": {"eV": 3.77, "percent_on_the_guest": 76}}, "-2": {"nearest_atoms_Å": {"N": [1.92, 1.92, 1.93, 2.08], "B": [2.3, 2.3, 2.31]}, "guest_off_its_site_Å": 1.46, "largest_move_of_a_host_atom_Å": 0.43, "the_cell's_moment_μB": 3, "moment_on_the_guest_μB": 2.76, "highest_filled_orbital": {"eV": 3.03, "percent_on_the_guest": 71}, "lowest_empty_orbital": {"eV": 4.97, "percent_on_the_guest": 47}}}}, "HSE06": {"moments_and_shares": "Hirshfeld's and Voronoi's, in our DFT code", "nearest_atoms_of_the_replaced_atom_Å": {"N": [1.44, 1.44, 1.44]}, "by_charge": {"+1": {"nearest_atoms_Å": {"N": [1.74, 1.75, 1.76, 2.16]}, "guest_off_its_site_Å": 0.97, "largest_move_of_a_host_atom_Å": 0.21, "the_cell's_moment_μB": 2, "moment_on_the_guest_μB": 1.91, "highest_filled_orbital": {"eV": -0.05, "percent_on_the_guest": 11}, "lowest_empty_orbital": {"eV": 2.37, "percent_on_the_guest": 44}}, "0": {"nearest_atoms_Å": {"N": [1.83, 1.83, 1.83, 2.19]}, "guest_off_its_site_Å": 1.04, "largest_move_of_a_host_atom_Å": 0.24, "the_cell's_moment_μB": 5, "moment_on_the_guest_μB": 3.92, "highest_filled_orbital": {"eV": 0.67, "percent_on_the_guest": 22}, "lowest_empty_orbital": {"eV": 4.11, "percent_on_the_guest": 68}}, "-1": {"nearest_atoms_Å": {"N": [1.87, 1.89, 1.89, 2.16]}, "guest_off_its_site_Å": 1.2, "largest_move_of_a_host_atom_Å": 0.31, "the_cell's_moment_μB": 4, "moment_on_the_guest_μB": 3.38, "highest_filled_orbital": {"eV": 2.51, "percent_on_the_guest": 71}, "lowest_empty_orbital": {"eV": 5.23, "percent_on_the_guest": 30}}, "-2": {"nearest_atoms_Å": {"N": [1.93, 1.93, 1.93, 2.07], "B": [2.3, 2.31, 2.32]}, "guest_off_its_site_Å": 1.44, "largest_move_of_a_host_atom_Å": 0.43, "the_cell's_moment_μB": 3, "moment_on_the_guest_μB": 2.85, "highest_filled_orbital": {"eV": 3.12, "percent_on_the_guest": 54}, "lowest_empty_orbital": {"eV": 5.85, "percent_on_the_guest": 4}}}}, "DD-RSH-CAM": {"moments_and_shares": "Hirshfeld's and Voronoi's, in our DFT code", "nearest_atoms_of_the_replaced_atom_Å": {"N": [1.44, 1.44, 1.44]}, "by_charge": {"+1": {"nearest_atoms_Å": {"N": [1.82, 1.83, 1.89, 2.12]}, "guest_off_its_site_Å": 1.06, "largest_move_of_a_host_atom_Å": 0.28, "the_cell's_moment_μB": 4, "moment_on_the_guest_μB": 4.16, "highest_filled_orbital": {"eV": -0.05, "percent_on_the_guest": 1}, "lowest_empty_orbital": {"eV": 2.62, "percent_on_the_guest": 6}}, "0": {"nearest_atoms_Å": {"N": [1.83, 1.83, 1.83, 2.17]}, "guest_off_its_site_Å": 1.02, "largest_move_of_a_host_atom_Å": 0.24, "the_cell's_moment_μB": 5, "moment_on_the_guest_μB": 4.21, "highest_filled_orbital": {"eV": 0.2, "percent_on_the_guest": 6}, "lowest_empty_orbital": {"eV": 6.0, "percent_on_the_guest": 40}}, "-1": {"nearest_atoms_Å": {"N": [1.89, 1.91, 1.91, 2.18]}, "guest_off_its_site_Å": 1.15, "largest_move_of_a_host_atom_Å": 0.25, "the_cell's_moment_μB": 4, "moment_on_the_guest_μB": 3.6, "highest_filled_orbital": {"eV": 2.01, "percent_on_the_guest": 62}, "lowest_empty_orbital": {"eV": 6.74, "percent_on_the_guest": 11}}, "-2": {"nearest_atoms_Å": {"N": [1.94, 1.95, 1.96, 2.23], "B": [2.25]}, "guest_off_its_site_Å": 1.13, "largest_move_of_a_host_atom_Å": 0.38, "the_cell's_moment_μB": 3, "moment_on_the_guest_μB": 3.36, "highest_filled_orbital": {"eV": 3.7, "percent_on_the_guest": 20}, "lowest_empty_orbital": {"eV": 7.08, "percent_on_the_guest": 2}}}}}, "structure": {"host": {"relaxed_in": "r²SCAN+rVV10", "relaxed_by": "our DFT code", "cell": {"a": 2.501, "c": 6.529}, "sites": [["B", "2c", "1/3", "2/3", 0.25], ["N", "2d", "1/3", "2/3", 0.75]], "starting_structure": "a measured one from the Crystallography Open Database"}, "defect_in_r²SCAN+rVV10": {"supercell_vectors_Å": [[3.751, -6.497, 6.529], [-7.502, 0.0, 6.529], [-5.001, -8.662, 0.0]], "the_16_nearest_atoms_from_the_guest_by_charge_Å": {"+2, not settled": [["N", 1.34, -0.76, 0.79], ["N", 0.0, 1.56, 0.75], ["N", -1.34, -0.76, 0.81], ["N", 0.0, 0.02, -2.14], ["B", -1.26, -2.2, 0.96], ["B", 1.27, -2.21, 0.94], ["B", 2.56, 0.03, 0.93], ["B", -2.55, 0.03, 0.94], ["B", 1.29, 2.21, 0.93], ["B", -1.29, 2.22, 0.92], ["B", 1.28, -0.72, -2.33], ["B", -1.28, -0.72, -2.33], ["B", 0.0, 1.49, -2.33], ["N", 0.0, -2.88, 0.96], ["N", -2.51, 1.46, 0.93], ["N", 2.51, 1.46, 0.94]], "+1, not settled": [["N", 0.02, 1.54, -0.85], ["N", 1.36, -0.79, -0.8], ["N", -1.31, -0.78, -0.91], ["N", 0.03, 0.0, 2.14], ["B", -2.51, 0.01, -1.01], ["B", -1.25, -0.74, 2.28], ["B", -1.26, 2.19, -0.98], ["B", -1.24, -2.21, -1.01], ["B", 0.02, 1.47, 2.29], ["B", 1.29, 2.18, -1.02], ["B", 1.3, -0.74, 2.29], ["B", 1.29, -2.22, -0.95], ["B", 2.55, 0.0, -0.99], ["N", -2.49, 1.45, -0.97], ["N", 0.02, -2.9, -0.99], ["N", 2.53, 1.44, -1.02]], "0": [["N", -0.01, 1.6, -0.9], ["N", 1.38, -0.81, -0.9], ["N", -1.4, -0.8, -0.88], ["N", -0.01, 0.0, 2.18], ["B", 1.27, -0.74, 2.26], ["B", -0.01, 1.47, 2.27], ["B", -1.28, -0.74, 2.27], ["B", 1.25, 2.2, -1.07], ["B", 2.54, -0.02, -1.05], ["B", 1.28, -2.2, -1.05], ["B", -1.29, -2.2, -1.06], ["B", -1.27, 2.21, -1.05], ["B", -2.56, -0.01, -1.04], ["N", 2.5, 1.44, -1.06], ["N", 0.0, -2.9, -1.05], ["N", -2.52, 1.44, -1.04]], "-1": [["N", -1.37, -0.78, -1.0], ["N", 0.02, 1.61, -0.99], ["N", 1.39, -0.77, -1.03], ["N", 0.01, 0.02, 2.15], ["B", 1.27, -0.71, 2.04], ["B", 0.01, 1.48, 2.07], ["B", -1.26, -0.72, 2.16], ["B", 1.29, -2.15, -1.2], ["B", -1.27, -2.15, -1.23], ["B", -2.52, -0.01, -1.19], ["B", -1.23, 2.21, -1.19], ["B", 2.54, 0.0, -1.2], ["B", 1.25, 2.21, -1.21], ["N", 0.01, -2.87, -1.22], ["N", -2.49, 1.46, -1.19], ["N", 2.52, 1.47, -1.21]], "-2": [["N", -1.39, -0.8, -1.06], ["N", 0.0, 1.6, -1.07], ["N", 1.37, -0.8, -1.09], ["N", 0.0, 0.0, 2.08], ["B", 1.24, -0.72, 1.8], ["B", 0.0, 1.43, 1.8], ["B", -1.24, -0.72, 1.81], ["B", 2.51, -0.03, -1.33], ["B", -2.52, -0.03, -1.32], ["B", -1.24, 2.19, -1.32], ["B", 1.28, -2.16, -1.33], ["B", 1.22, 2.19, -1.35], ["B", -1.29, -2.16, -1.34], ["N", 2.51, 0.01, 1.83], ["N", 1.26, 2.17, 1.85], ["N", 1.25, -2.18, 1.85]]}}}, "notes": {"on all the methods": ["Charges from +3 to −3 were calculated, in a supercell of 96 atoms whose images lie 9.9 Å apart. There, at one mean-value k-point, away from Γ, VASP relaxed 67 defect structures with PBEsol, and then, with r²SCAN+rVV10, the best at each charge that the defect held. A relaxation stops, often at its first step in the second functional, once it is predicted to gain under 4 meV more in the first or 8 meV in the second (16 after its first step), and that gain is counted. One that runs out of steps may have up to 50 meV left. The size correction (after Kumagai and Oba) uses a static permittivity of 3.2 to 6.3 by axis. Of the structures in PBEsol, 28 began from random distortions, at charges of +2, +1, 0, −1 and −2. Where PBEsol left other forms near the best there, the lowest few were relaxed in r²SCAN+rVV10 too. Last, three in PBEsol began from the best structure of a nearby charge. That stage found no clearly lower state that is counted.", "Only the nearest neighbours are listed, so longer bonds may be left out.", "Every value leaves out spin–orbit coupling, which in r²SCAN+rVV10 hardly changes the host's gap.", "The host was relaxed with its symmetry kept. On a coarser k-mesh that both codes took, VASP's gap with the supercell's PAW files differs from our DFT code's in HSE06 by −0.008 eV (−0.1%), and in DD-RSH-CAM by −0.008 eV (−0.1%).", "DD-RSH-CAM's share of exact exchange comes from the electronic permittivity in r²SCAN, and wasn't made self-consistent. Fitted to the screening in the random-phase approximation on r²SCAN's bands, its inverse range is 1.42 Å⁻¹.", "The search can still miss a lower structure. In 91 settled defects of a random sample, twelve further random starting structures at each charge that they held lowered the least energy at some Fermi level by over 0.1 eV in 11, in r²SCAN's first supercell. The median of those falls was 0.4 eV (17% of the gap), and the largest 1.9 eV. Counting unstable charges too, 27 of 424 states fell by over 0.1 eV. This record's values include no such further random structures.", "To scale any error here, 0.1 eV is 1.8% of this crystal's gap in HSE06. The tests and other runs of ours that the methods' notes cite mostly used earlier builds of the programs."], "on r²SCAN+rVV10": ["Aligned by the mean electrostatic potential, HSE06's valence-band top lies 0.55 eV below r²SCAN+rVV10's, and its conduction-band bottom 0.21 eV above r²SCAN+rVV10's, whose gap is 4.76 eV with the supercell's settings. Unless it is said below, a deep level stays put while those edges move, so its depth changes by that edge's shift.", "With r²SCAN+rVV10, VASP also relaxed the states that are stable or nearly so in a larger supercell, of 200 atoms whose images lie 12.5 Å apart, and corrected them likewise. That changed their energies by −0.15 eV at +2, −0.03 eV at +1, 0.00 eV at 0, +0.04 eV at −1 and −0.02 eV at −2. The results include those changes, while the structures and the relaxation that follows a capture are the first cell's. Any other charge takes the change of the nearest one that was repeated. Counting from the valence-band top, the first cell alone gave (+1/0) at 1.25 eV; (0/−1) at 3.76 eV; (−1/−2) at 4.93 eV. A still larger cell might move (+2/+1) by up to as much again, either way.", "At a charge of −1, with four unpaired electrons and 88% of the atoms' spin on one Fe, it has 4 N at 1.87 to 2.15 Å, where B had 3 N at 1.44 Å, and lies 1.3 Å off the site. At a charge of −2, with three unpaired electrons and 88% of the atoms' spin on one Fe, it has 4 N at 1.92 to 2.08 Å and 3 B at 2.30 Å, where B had 3 N at 1.44 Å, and lies 1.5 Å off the site. At a charge of 0, with five unpaired electrons and 83% of the atoms' spin on one Fe, it has 4 N at 1.83 to 2.18 Å, where B had 3 N at 1.44 Å, and lies 1.1 Å off the site. At a charge of +1, with two unpaired electrons and 90% of the atoms' spin on one Fe, it has 3 N at 1.77 Å, where B had 3 N at 1.44 Å, and lies 1.0 Å off the site. At a charge of +2, with three unpaired electrons and 77% of the atoms' spin on one Fe, it has 3 N at 1.74 Å, where B had 3 N at 1.44 Å, and lies 0.9 Å off the site.", "At a charge of −1 the defect can capture a hole from the valence-band top, which frees 3.80 eV. The atoms then move, by 1.8 amu^½ Å in mass-weighted distance, and give 0.46 eV to phonons, so the emission peaks at 3.34 eV. Of that relaxation, 0.13 eV is the correction for the cell's size, mostly for the ions' polarisation beyond it. The motion and its forces are only those within the cell. By the forces that set off that motion, the phonons' mean energy is 115 meV. That makes the band 0.54 eV wide at half its height in the cold, and 0.55 eV at 300 K. The two states' parabolas cross 6.1 eV up, which is the classical barrier to capture without light. Any error in HSE06's gap passes into these energies. Stiff modes rule the phonons' mean energy, and far softer ones the atoms' motion, so that Huang–Rhys factor can't be trusted. This isn't the light of a transition within Fe's own d or f shells, which wasn't calculated. In our tests of an earlier version of this method in GaN, emission peaks were 0.15 to 0.9 eV too low, or 4 to 26% of its gap.", "Each layer's mean position in its plane was held, since in a supercell one defect can make whole layers slide, as it couldn't in a large crystal. Where Fe has a partly filled d or f shell, its levels are less sure, since r²SCAN misplaces such a shell. The spin isn't settled, since in the first supercell, with one unpaired electron the charge of +2 lies only about 0.13 eV higher than with three; and with four unpaired electrons the charge of +1 lies only about 0.09 eV higher than with two. That near the valence-band top, and at so high a charge, (+2/+1) may not lie in the gap at all, given the error of the correction for the cell's size.", "With the Fermi level at the valence-band top, the formation energy is 19.65 eV at a charge of −3. By these runs that charge is never stable, and in a larger cell the defect may not keep it.", "N₂ is taken as no richer than at 1000 K and 1 bar, and all else is at 0 K.", "The supercell's shape and volume were held, and the strain around this Fe reaches its images, so the formation energies may be too high or too low.", "The size correction reaches 1.6 eV in the first supercell, so the energy at a charge of +2 is less sure. The level (+2/+1) lies inside r²SCAN's own valence band, and would leave the gap if it moved with that edge to HSE06's. HSE06 often makes so wide a gap too narrow, by a few tenths of an eV or, in the widest, by over 2 eV, so levels may lie further from one edge or both than is given, and one just inside the true gap may be missed. The edges' error also passes into the formation energies of charged states, and of those with a shallow or localised carrier.", "The chemical potentials rest on energies at 0 K in r²SCAN+rVV10, by our DFT code, of the elements, the host and any competing phases, each relaxed within its symmetry and searched for lower magnetic states in small cells. Those phases were picked from lists of known and predicted crystals by earlier calculations and learned potentials' estimates, so one may have been missed. Unmeasured cells that seem to be only the host with a little of the guest weren't counted."], "on HSE06": ["Our DFT code then relaxed the perfect cell and 13 of the defect's structures in HSE06, on the same lattice but without dispersion forces. The perfect cell's atoms hardly moved. The valence-band top is the perfect cell's highest level, moved by HSE06's step from its k-point to the true top, and the gap of 5.5 eV is HSE06's by our DFT code.", "At each structure's end our DFT code searched for a lower electronic state, with the net spin free. The atoms were held in that search, so it can miss a state that is lower only once they have moved. For the states that count it found none more than 0.03 eV lower.", "At a charge of +2 the defect was also relaxed from the structure and spin that it has in DD-RSH-CAM, which gave no clearly lower state that it holds tightly. At a charge of +1 the defect was also relaxed from the structure and spin that it has in DD-RSH-CAM, which gave no clearly lower state that it holds tightly. At a charge of −2 the defect was also relaxed from the structure and spin that it has in DD-RSH-CAM, which gave no clearly lower state that it holds tightly.", "With r²SCAN+rVV10, VASP also relaxed the states that are stable or nearly so in a larger supercell, of 200 atoms whose images lie 12.5 Å apart, and corrected them likewise. That changed their energies by −0.15 eV at +2, −0.03 eV at +1, 0.00 eV at 0, +0.04 eV at −1 and −0.02 eV at −2. HSE06 wasn't run in that cell, and its energies at those charges are given the same changes. A still larger cell might move a level by up to as much again, either way. Any other charge takes the change of the nearest one that was repeated.", "As the Fermi level rises through the gap, the defect's charge goes from +1 to 0, then −1, then −2. (+1/0) lies 0.69 eV above the valence-band top and 4.83 eV below the conduction-band bottom. (0/−1) lies 3.68 eV above the valence-band top and 1.83 eV below the conduction-band bottom. (−1/−2) lies 5.24 eV above the valence-band top and 0.27 eV below the conduction-band bottom.", "Counting from the valence-band top, the study from r²SCAN+rVV10's energies, in the same gap, has (+2/+1) at 0.05 eV; (+1/0) at 1.27 eV; (0/−1) at 3.80 eV; (−1/−2) at 4.87 eV.", "At a charge of −1, with four unpaired electrons and 85% of the atoms' spin on one Fe, it has 4 N at 1.87 to 2.16 Å, where B had 3 N at 1.44 Å, and lies 1.2 Å off the site. At a charge of 0, with five unpaired electrons and 78% of the atoms' spin on one Fe, it has 4 N at 1.83 to 2.19 Å, where B had 3 N at 1.44 Å, and lies 1.0 Å off the site. At a charge of −2, with three unpaired electrons and 87% of the atoms' spin on one Fe, it has 4 N at 1.93 to 2.07 Å and 3 B at 2.31 Å, where B had 3 N at 1.44 Å, and lies 1.4 Å off the site. At a charge of +1, with two unpaired electrons and 89% of the atoms' spin on one Fe, it has 3 N at 1.75 Å, where B had 3 N at 1.44 Å, and lies 1.0 Å off the site.", "The defect's own relaxation in HSE06 gained 0.02 eV at +2, 0.03 eV at +1, 0.01 eV at 0, 0.04 eV at −1, 0.02 eV at −2 and 0.03 eV at −3.", "At a charge of −1 the defect can capture a hole from the valence-band top, which frees 3.68 eV. The atoms then move, by 1.5 amu^½ Å in mass-weighted distance, and give 0.43 eV to phonons, so the emission peaks at 3.25 eV. Of that relaxation, 0.13 eV is the correction for the cell's size, mostly for the ions' polarisation beyond it. The motion and its forces are only those within the cell. By the forces that set off that motion, the phonons' mean energy is 124 meV. That makes the band 0.55 eV wide at half its height in the cold, and 0.55 eV at 300 K. The two states' parabolas cross 6.1 eV up, which is the classical barrier to capture without light. Any error in HSE06's gap passes into these energies. Stiff modes rule the phonons' mean energy, and far softer ones the atoms' motion, so that Huang–Rhys factor can't be trusted. This isn't the light of a transition within Fe's own d or f shells, which wasn't calculated. This hybrid's light, as it's calculated here, wasn't checked against measurement.", "Each layer's mean position in its plane was held, since in a supercell one defect can make whole layers slide, as it couldn't in a large crystal. Where Fe has a partly filled d or f shell, its levels are less sure, since its starting structures and spins come from semilocal functionals, and a hybrid too can misplace such a shell. That near the conduction-band bottom, and at so high a charge, (−1/−2) may not lie in the gap at all, given the error of the correction for the cell's size.", "HSE06 often makes so wide a gap too narrow, by a few tenths of an eV or, in the widest, by over 2 eV, so levels may lie further from one edge or both than is given, and one just inside the true gap may be missed."], "on DD-RSH-CAM": ["Our DFT code then relaxed the perfect cell and twelve of the defect's structures in DD-RSH-CAM, on the same lattice but without dispersion forces. The perfect cell's atoms hardly moved. The valence-band top is the perfect cell's highest level, moved by DD-RSH-CAM's step from its k-point to the true top, and the gap of 6.7 eV is DD-RSH-CAM's by our DFT code. DD-RSH-CAM's share of exact exchange falls from 100% at short range to 26% at long range, which is the inverse of the crystal's electronic permittivity, and is half way between at 0.3 Å.", "At each structure's end our DFT code searched for a lower electronic state, with the net spin free. The atoms were held in that search, so it can miss a state that is lower only once they have moved. At a charge of +1 the state that counts is that search's, with four unpaired electrons, and lies 0.93 eV below the state with two unpaired electrons from which the search began, which is part of its gain on relaxing.", "At a charge of +1 the defect was also relaxed from the structure and spin that it has in HSE06, which gave no clearly lower state that it holds tightly. At a charge of −2 the defect was also relaxed from the structure and spin that it has in HSE06, which gave no clearly lower state that it holds tightly.", "With r²SCAN+rVV10, VASP also relaxed the states that are stable or nearly so in a larger supercell, of 200 atoms whose images lie 12.5 Å apart, and corrected them likewise. That changed their energies by −0.15 eV at +2, −0.03 eV at +1, 0.00 eV at 0, +0.04 eV at −1 and −0.02 eV at −2. DD-RSH-CAM wasn't run in that cell, and its energies at those charges are given the same changes. A still larger cell might move a level by up to as much again, either way. Any other charge takes the change of the nearest one that was repeated.", "As the Fermi level rises through the gap, the defect's charge goes from +1 to 0, then −1, then −2. (+1/0) lies 0.96 eV above the valence-band top and 5.77 eV below the conduction-band bottom. (0/−1) lies 4.71 eV above the valence-band top and 2.02 eV below the conduction-band bottom. (−1/−2) lies 6.40 eV above the valence-band top and 0.33 eV below the conduction-band bottom.", "Counting from the valence-band top, the study from r²SCAN+rVV10's energies, in HSE06's gap of 5.5 eV, has (+2/+1) at 0.05 eV; (+1/0) at 1.27 eV; (0/−1) at 3.80 eV; (−1/−2) at 4.87 eV. That puts (+2/+1) 5.46 eV, (+1/0) 4.24 eV, (0/−1) 1.72 eV and (−1/−2) 0.64 eV below HSE06's conduction-band bottom.", "At a charge of −1, with four unpaired electrons and 90% of the atoms' spin on one Fe, it has 4 N at 1.89 to 2.18 Å, where B had 3 N at 1.44 Å, and lies 1.2 Å off the site. At a charge of 0, with five unpaired electrons and 84% of the atoms' spin on one Fe, it has 4 N at 1.83 to 2.17 Å, where B had 3 N at 1.44 Å, and lies 1.0 Å off the site. At a charge of −2, with three unpaired electrons and 82% of the atoms' spin on one Fe, it has 4 N at 1.94 to 2.23 Å and 1 B at 2.25 Å, where B had 3 N at 1.44 Å, and lies 1.1 Å off the site. At a charge of +1, with four unpaired electrons and 78% of the atoms' spin on one Fe, it has 4 N at 1.82 to 2.12 Å, where B had 3 N at 1.44 Å, and lies 1.1 Å off the site.", "The defect's own relaxation in DD-RSH-CAM gained 0.68 eV at +2, 1.16 eV at +1, 0.05 eV at 0, 0.16 eV at −1, 0.51 eV at −2 and 0.29 eV at −3.", "At a charge of −1 the defect can capture a hole from the valence-band top, which frees 4.71 eV. The atoms then move, by 1.3 amu^½ Å in mass-weighted distance, and give 0.54 eV to phonons, so the emission peaks at 4.16 eV. Of that relaxation, 0.14 eV is the correction for the cell's size, mostly for the ions' polarisation beyond it. The motion and its forces are only those within the cell. By the forces that set off that motion, the phonons' mean energy is 123 meV, and so the Huang–Rhys factor is 4.4. That makes the band 0.61 eV wide at half its height in the cold, and 0.61 eV at 300 K. The two states' parabolas cross 8.0 eV up, which is the classical barrier to capture without light. Any error in DD-RSH-CAM's gap passes into these energies. Stiff modes rule the phonons' mean energy, so the Huang–Rhys factor is a lower bound. This isn't the light of a transition within Fe's own d or f shells, which wasn't calculated. This hybrid's light, as it's calculated here, wasn't checked against measurement.", "Each layer's mean position in its plane was held, since in a supercell one defect can make whole layers slide, as it couldn't in a large crystal. Where Fe has a partly filled d or f shell, its levels are less sure, since its starting structures and spins come from semilocal functionals, and a hybrid too can misplace such a shell.", "The search can miss holes that are trapped on separate anions, and the hybrid was given a further start for them only where its notes say so, on one choice of atoms. So a state with several holes may lie lower than any here, by some tenths of an eV or more, which would move or add levels on the valence band's side."]}, "run_times": ["HSE06 single point, with a search for lower states, in our DFT code, 2 runs (96 atoms): 127 to 239 s each on 8 vCPUs (AMD EPYC).", "HSE06 relaxation, with a search for lower states, in our DFT code, 14 runs (96 atoms): 59 to 1,722 s each on 8 vCPUs (AMD EPYC, Intel Xeon).", "HSE06 band edges of the host in our DFT code (4 atoms): 4 s on 16 vCPUs (AMD EPYC).", "DD-RSH-CAM single point, with a search for lower states, in our DFT code, 2 runs (96 atoms): 214 to 364 s each on 8 vCPUs (AMD EPYC).", "DD-RSH-CAM relaxation, with a search for lower states, in our DFT code, 13 runs (96 atoms): 92 to 4,848 s each on 8 vCPUs (AMD EPYC, Intel Xeon).", "DD-RSH-CAM band edges of the host in our DFT code (4 atoms): 5 s on 16 vCPUs (AMD EPYC).", "HSE06 single point of a reference in our DFT code, 2 runs (1 to 12 atoms): 19 to 76 s each on 8 vCPUs (AMD EPYC).", "r²SCAN+rVV10 single point, with a search for lower states, in our DFT code, 6 runs (96 atoms): 48 to 148 s each on 8 vCPUs (AMD EPYC, Intel Xeon).", "r²SCAN+rVV10 single point of a reference in our DFT code, 2 runs (1 to 12 atoms): 4 to 7 s each on 8 vCPUs (AMD EPYC)."]}